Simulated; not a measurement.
{"formula": "EuFe2Cl8", "space_group": "P2/c", "property": "electric field gradients and quadrupole couplings", "method": {"name": "r²SCAN+U+rVV10 (U = 2.5 eV on Fe)", "program": "dft", "known_error": "In our tests on 74 crystals, none a known magnet or with a U, 83 quadrupole couplings lay typically 10% from the measured ones, but small ones can be far off, and in four salts with nearly degenerate d orbitals Fe's Mössbauer splittings were mostly 1.6 to 3 times too large."}, "notes": ["The gradients are for atoms at rest. Vzz is the tensor's principal value of largest size. A coupling is the size of eQVzz/h, for the isotope's tabulated quadrupole moment Q (Stone, IAEA, INDC(NDS)-0833, 2021). A site's number counts its element's sites in the structure's order.", "Spin–orbit coupling is left out, which can move the gradients at and beside Eu. In our tests it moved some heavy elements' by next to nothing, and Bi's in Bi₂Se₃ by over half.", "We haven't compared a gradient at Eu with measurement, so the known error doesn't cover it.", "The gradients are those of the magnetic state, whose order, uneven filling of the orbitals or slight distortion can give a site a gradient or an asymmetry that the structure's symmetry forbids. Where it makes a site's atoms differ, the largest is given. An NQR line leaves out the hyperfine field of that order, which would split it.", "The remaining notes are on the crystal's structure and ground state.", "r²SCAN can make the volume of a compound of divalent Eu 5% too small.", "Going by its formulas, the lowest mixture of competing phases holds more trivalent Eu than the crystal does. r²SCAN binds that ion too weakly, and so puts the crystal too low against that mixture, by up to about 30 meV per atom.", "r²SCAN puts europium's filled 4f states too high, so the real gap may be much wider than r²SCAN's.", "r²SCAN+U+rVV10 can choose the wrong magnetic order, or give one to a crystal that really has none."], "caution": "The crystal's structure or ground state is in some doubt; see the notes after the results.", "values": {"sites": {"Eu": {"Vzz_1e21_V_per_m2": 3.75, "asymmetry": 0.24, "isotope": "151Eu", "quadrupole_coupling_size_MHz": 82.0, "highest_NQR_line_MHz": 24.3}, "Fe": {"Vzz_1e21_V_per_m2": -1.38, "asymmetry": 0.63}, "Cl1": {"Vzz_1e21_V_per_m2": 8.31, "asymmetry": 0.6, "Vzz_axis": "towards a neighbouring Fe", "isotope": "35Cl", "quadrupole_coupling_size_MHz": 16.4, "highest_NQR_line_MHz": 8.68}, "Cl2": {"Vzz_1e21_V_per_m2": 10.5, "asymmetry": 0.37, "Vzz_axis": "towards a neighbouring Fe", "isotope": "35Cl", "quadrupole_coupling_size_MHz": 20.8, "highest_NQR_line_MHz": 10.6}, "Cl3": {"Vzz_1e21_V_per_m2": 10.3, "asymmetry": 0.24, "Vzz_axis": "towards a neighbouring Fe", "isotope": "35Cl", "quadrupole_coupling_size_MHz": 20.4, "highest_NQR_line_MHz": 10.3}, "Cl4": {"Vzz_1e21_V_per_m2": 8.9, "asymmetry": 0.56, "Vzz_axis": "towards a neighbouring Fe", "isotope": "35Cl", "quadrupole_coupling_size_MHz": 17.6, "highest_NQR_line_MHz": 9.24}}}, "structure": {"cell": {"a": 6.57, "b": 6.928, "c": 12.932, "beta": 92.63}, "sites": [["Eu", "2e", 0, 0.1702, 0.25], ["Fe", "4g", 0.1722, 0.2522, 0.9113], ["Cl", "4g", 0.1446, 0.1577, 0.6285], ["Cl", "4g", 0.2674, 0.4911, 0.3235], ["Cl", "4g", 0.2134, 0.3328, 0.0775], ["Cl", "4g", 0.3458, -0.0125, 0.871]], "relaxed_in": "r²SCAN+U+rVV10 (U = 2.5 eV on Fe)", "starting_structure": "a guess, made by putting other elements into another crystal's structure, and relaxing or resizing it with learned potentials"}, "ground_state": {"method": "r²SCAN+U+rVV10", "program": "dft", "energy_above_hull_meV_per_atom": 64, "magnetic_order": "antiferromagnetic"}, "notes_on_the_results": {"notes": ["By Löwdin's projections, Cl2's p orbital along the axis of Vzz holds 1.73 electrons, and the two across it 1.89 each on average; Cl3's p orbital along the axis of Vzz holds 1.73 electrons, and the two across it 1.89 each on average; Cl4's p orbital along the axis of Vzz holds 1.74 electrons, and the two across it 1.87 each on average. These counts move charge from anions to cations, so they compare only between sites with like neighbours, and to about 0.03 electron. In our tests an imbalance of under 0.2 electron followed the gradient poorly.", "The remaining notes are on the crystal's structure and ground state.", "The crystal's relaxation moved far from the starting structure.", "The electrons with a U may settle in several states, and this is the lowest that a search found in this cell."]}, "run_times": {"this_property": ["r²SCAN+U+rVV10 single point with electric field gradients (44 atoms, 32 k-points, spin-polarised): 4.2 min on 16 vCPUs (Intel Xeon).", "r²SCAN+U+rVV10 single point (44 atoms, 32 k-points, spin-polarised): 5.9 min on 16 vCPUs (Intel Xeon).", "Together these used 2.7 vCPU-hours."]}}